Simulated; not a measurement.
{"material": "amorphous SiO₂/largely crystalline HfO₂ with an oxide layer of 50% Dy and 50% Hg", "family": "dipole layers between amorphous silica and largely crystalline hafnia", "design": {"dopant": "Hg", "codopant": "Dy", "share": 50}, "added_cations_1e14_per_cm2": {"Dy": 3.63, "Hg": 3.63}, "method": "Learned potentials made this structure. NEP89 quenched the two films, and PET-MAD relaxed them, and then, with every mass set to 25 u, melted the middle of the stack at 5000 K, held it at 3200 K for 4.5 ps, cooled it to 1400 K in 9 ps and then to 100 K, and relaxed it. r²SCAN in our DFT code at 500 eV (PAW, Γ point, dipole correction) then relaxed it for up to 12 steps, towards 0.12 eV/Å. Atoms tagged 0 stayed where the potentials put them, and those tagged 2 moved as one body. The undoped stacks' and crystalline oxides' values were calculated beforehand in our DFT code, with the same PAW files. A threshold shift is the vacuum step of a blank, which is the same stack with a layer of HfO₂, less this stack's. The learned potential is poor for open 4f shells, so it melted Y in place of Dy, and only the DFT relaxation tells the two apart. There Dy is trivalent, with its 4f electrons held in the core, so their levels are left out of the gap.", "check_against_measurements": "This method missed its check: for six elements, differences between mean shifts were 0.32 V off, where 0.25 was allowed and predicting no change gives 0.44. That supports a large change's direction, and not its size. The other quantities are unchecked. Measured with Dy alone, in other stacks: about −0.25 V from a 1 nm cap, of which an unknown share reached the interface (Van Elshocht et al., Journal of Vacuum Science and Technology B 27, 209, 2009). No measured shift was compared for Hg.", "limits": "There is no silicon channel, gate metal or fixed charge, and the layer was put at the interface by hand. The potentials have no explicit long-range electrostatics. PET-MAD's energies favour large dipoles more than r²SCAN's do, so it probably exaggerates differences between layers. The slab's free faces can set its gap. The melt's height is fixed by an assumed volume for each oxide, which the added thickness mostly repeats.", "note": "This is one small glass. Its step scatters from glass to glass by 0.6 to 1.2 V, depending on the layer, so only the mean of many is a prediction. A state's shares are as our DFT code divides it among the atoms, and another division would give other shares.", "caution": "Some of these results are doubtful; see the notes after them.", "zero_of_the_shifts": "The blank only adds HfO₂ to HfO₂, which should shift nothing, yet its vacuum step lies 0.26 ± 0.05 V from that of the stack with no layer, for an unknown cause. So the zero of these shifts is unsure by about that much, and those from the blank were mostly more negative than the measured ones.", "left_out_of_the_mean_because": "the gap was under 0.2 eV", "r2SCAN": {"vacuum_step_hafnia_less_silica_eV": -1.664, "slab_gap_eV": 0.035, "highest_filled_state_shares": {"Si": 0.02, "O": 0.92, "Hf": 0.0, "Dy": 0.01, "Hg": 0.05}, "lowest_empty_state_shares": {"Si": 0.0, "O": 0.96, "Hf": 0.03, "Dy": 0.0, "Hg": 0.0}, "threshold_shift_V": 0.703, "largest_force_left_eV_per_angstrom": 0.084, "dopants": {"Dy": {"effective_coordination_number": 4.38, "oxygen_bond_angstrom": 2.213, "share_of_its_oxygens_on_Si": 0.75, "share_of_its_oxygens_on_Hf": 0.31}, "Hg": {"effective_coordination_number": 1.97, "oxygen_bond_angstrom": 2.127, "share_of_its_oxygens_on_Si": 0.62, "share_of_its_oxygens_on_Hf": 0.5}}, "Si_O_Si_bridges": 39, "oxygens_on_one_Si": 18, "O_O_bonds": 0}, "structure_from_the_learned_potentials": {"cell_angstrom": [10.5, 10.5, 29.0], "elements": "Si O Si O O Si Si O Si O O O O Si O Si O O O O Si O Si O O Si Si Si O O O O Si O O Si O O O Si O O O Si O Si O O O O O O O Si Si O O O O O O O Si Si Si O Si O O Si O O Hf Hf Hf Hf Hf O O O Hf Hf O Hf Hf O O O O O O Hf O O O O O O Hf Hf O Hf O O O O O O Hf O O O Hf O Hf O Hf Hf O O O O O Hf O Hf O O O O O Hf Hf O Hf Hf O O O O O O O O Dy Hg O O O O Dy Hg Hg Dy O O O O O Hg O Dy", "tags": "111100101001000000000101111000010101001010100010101100110001111111110011222122222111221121121212111112121112121222121121221212121221122121112122111111111111111111", "positions_angstrom": [[7.909, 5.162, 8.793], [0.683, 5.985, 10.454], [10.297, 7.818, 14.266], [0.219, 7.841, 12.64], [0.617, 8.298, 5.733], [5.634, 7.336, 8.413], [1.264, 2.92, 16.197], [6.863, 6.361, 8.863], [9.79, 8.7, 11.53], [8.092, 10.269, 7.809], [0.619, 5.64, 5.868], [4.842, 7.983, 9.694], [3.835, 1.949, 5.242], [0.667, 4.243, 6.698], [4.625, 6.351, 7.587], [8.202, 0.136, 6.214], [4.425, 3.103, 7.484], [7.179, 9.641, 5.403], [0.771, 4.534, 8.297], [8.822, 2.155, 8.443], [4.677, 1.736, 8.322], [3.892, 9.95, 14.295], [8.435, 2.931, 7.076], [2.574, 9.44, 9.961], [8.33, 4.478, 16.367], [3.813, 8.66, 10.775], [5.09, 10.112, 13.223], [1.352, 7.004, 6.329], [7.817, 1.752, 6.092], [5.42, 7.312, 5.241], [9.778, 3.491, 6.376], [9.282, 5.99, 8.524], [3.579, 0.453, 5.885], [9.804, 10.263, 12.134], [2.006, 3.444, 6.266], [3.908, 6.422, 12.926], [9.753, 10.49, 5.734], [1.272, 7.04, 7.962], [3.997, 6.816, 14.546], [5.799, 8.831, 5.807], [4.635, 9.775, 11.668], [2.869, 7.014, 5.78], [0.239, 6.295, 14.643], [7.788, 0.97, 8.857], [6.238, 1.427, 8.646], [0.658, 9.84, 6.23], [5.39, 3.536, 14.554], [2.009, 0.063, 5.676], [7.98, 4.294, 10.167], [0.725, 9.852, 7.839], [8.228, 0.598, 10.35], [0.068, 8.723, 10.11], [3.978, 0.544, 7.463], [3.627, 3.347, 6.088], [8.353, 3.759, 11.664], [0.501, 0.766, 10.083], [5.976, 8.555, 7.4], [4.214, 4.76, 5.489], [7.401, 4.099, 7.599], [9.51, 2.525, 11.587], [8.372, 8.032, 11.341], [3.891, 2.001, 9.66], [6.33, 2.559, 13.708], [0.384, 5.985, 8.904], [9.662, 0.985, 11.041], [6.306, 9.096, 13.7], [1.052, 9.82, 9.442], [7.005, 3.195, 12.356], [4.566, 9.791, 5.324], [4.319, 6.324, 5.984], [0.666, 8.869, 15.104], [9.316, 0.441, 16.047], [6.869, 4.386, 22.227], [9.457, 2.633, 23.326], [4.206, 9.635, 23.318], [0.614, 10.149, 16.592], [9.459, 9.632, 23.323], [8.31, 0.886, 23.751], [5.46, 6.134, 21.743], [2.738, 6.135, 21.938], [1.623, 4.386, 22.23], [4.876, 6.623, 19.234], [3.994, 4.979, 19.736], [0.885, 2.526, 19.521], [9.456, 6.131, 23.325], [5.5, 4.388, 23.702], [6.534, 6.071, 18.102], [1.084, 4.439, 20.155], [0.25, 7.888, 23.692], [6.541, 7.873, 20.0], [9.066, 5.411, 18.776], [1.623, 7.886, 22.222], [0.065, 3.554, 15.264], [8.308, 4.386, 23.754], [4.153, 8.602, 19.352], [0.249, 4.381, 23.7], [9.44, 7.823, 19.879], [1.778, 0.764, 20.171], [10.003, 5.645, 16.468], [2.327, 9.535, 19.297], [5.56, 9.9, 17.074], [6.872, 7.881, 22.224], [9.091, 7.332, 16.801], [2.736, 2.638, 21.942], [7.226, 0.561, 20.194], [0.301, 2.71, 17.529], [1.535, 1.329, 15.786], [0.211, 2.628, 21.744], [4.505, 3.05, 19.616], [7.99, 6.132, 21.932], [4.667, 0.939, 19.403], [5.457, 2.644, 21.742], [6.873, 0.886, 22.224], [2.736, 9.636, 21.93], [8.068, 7.409, 18.522], [5.499, 0.887, 23.691], [8.852, 2.502, 16.094], [5.882, 9.865, 19.298], [8.31, 7.878, 23.751], [9.719, 1.393, 19.632], [7.985, 2.637, 21.937], [3.059, 7.889, 23.749], [7.858, 9.428, 18.391], [4.206, 2.637, 23.328], [1.644, 7.812, 20.077], [1.62, 0.885, 22.224], [0.289, 9.734, 18.495], [3.059, 0.884, 23.749], [2.507, 9.594, 17.271], [0.208, 9.637, 21.738], [5.5, 7.886, 23.695], [7.402, 4.197, 18.345], [9.127, 10.096, 19.859], [3.059, 4.389, 23.759], [4.208, 6.136, 23.328], [0.348, 6.249, 19.588], [5.459, 9.631, 21.735], [5.354, 3.494, 17.687], [7.809, 2.326, 17.723], [6.613, 4.1, 20.109], [0.215, 6.131, 21.745], [0.961, 5.966, 17.716], [0.25, 0.881, 23.698], [7.982, 9.633, 21.942], [4.311, 4.918, 15.94], [3.082, 1.759, 11.437], [8.706, 7.953, 14.241], [4.192, 6.721, 17.32], [5.429, 6.188, 12.455], [5.584, 1.173, 13.214], [0.74, 5.518, 12.485], [2.31, 1.337, 13.768], [7.741, 9.918, 15.072], [7.362, 6.939, 12.801], [2.753, 2.719, 18.832], [7.582, 2.056, 14.643], [2.814, 5.228, 12.864], [2.577, 3.771, 16.07], [3.279, 7.591, 11.878], [5.458, 1.478, 17.016], [8.932, 5.025, 12.492], [4.026, 8.562, 16.061]]}, "structure_after_r2SCAN": {"cell_angstrom": [10.5, 10.5, 29.0], "elements": "Si O Si O O Si Si O Si O O O O Si O Si O O O O Si O Si O O Si Si Si O O O O Si O O Si O O O Si O O O Si O Si O O O O O O O Si Si O O O O O O O Si Si Si O Si O O Si O O Hf Hf Hf Hf Hf O O O Hf Hf O Hf Hf O O O O O O Hf O O O O O O Hf Hf O Hf O O O O O O Hf O O O Hf O Hf O Hf Hf O O O O O Hf O Hf O O O O O Hf Hf O Hf Hf O O O O O O O O Dy Hg O O O O Dy Hg Hg Dy O O O O O Hg O Dy", "tags": "111100101001000000000101111000010101001010100010101100110001111111110011222122222111221121121212111112121112121222121121221212121221122121112122111111111111111111", "positions_angstrom": [[7.912, 5.172, 8.756], [0.62, 5.988, 10.425], [10.21, 7.688, 14.138], [0.143, 7.744, 12.538], [0.617, 8.298, 5.733], [5.634, 7.336, 8.413], [1.193, 2.765, 16.086], [6.863, 6.361, 8.863], [9.732, 8.663, 11.468], [8.092, 10.269, 7.809], [0.619, 5.64, 5.868], [4.826, 7.961, 9.686], [3.835, 1.949, 5.242], [0.667, 4.243, 6.698], [4.625, 6.351, 7.587], [8.202, 0.136, 6.214], [4.425, 3.103, 7.484], [7.179, 9.641, 5.403], [0.771, 4.534, 8.297], [8.822, 2.155, 8.443], [4.677, 1.736, 8.322], [3.802, 9.87, 14.221], [8.435, 2.931, 7.076], [2.532, 9.409, 9.932], [8.244, 4.311, 16.203], [3.755, 8.614, 10.721], [5.01, 10.029, 13.157], [1.352, 7.004, 6.329], [7.817, 1.752, 6.092], [5.42, 7.312, 5.241], [9.778, 3.491, 6.376], [9.275, 6.0, 8.465], [3.579, 0.453, 5.885], [9.775, 10.21, 12.122], [2.006, 3.444, 6.266], [3.84, 6.328, 12.785], [9.753, 10.49, 5.734], [1.272, 7.04, 7.962], [3.929, 6.692, 14.412], [5.799, 8.831, 5.807], [4.552, 9.731, 11.615], [2.869, 7.014, 5.78], [0.194, 6.18, 14.524], [7.788, 0.97, 8.857], [6.238, 1.427, 8.646], [0.658, 9.84, 6.23], [5.365, 3.447, 14.421], [2.009, 0.063, 5.676], [8.003, 4.304, 10.129], [0.725, 9.852, 7.839], [8.214, 0.584, 10.351], [0.014, 8.706, 10.061], [3.978, 0.544, 7.463], [3.627, 3.347, 6.088], [8.303, 3.701, 11.601], [0.484, 0.742, 10.089], [5.976, 8.555, 7.4], [4.214, 4.76, 5.489], [7.401, 4.099, 7.599], [9.494, 2.503, 11.574], [8.296, 8.037, 11.269], [3.933, 2.039, 9.682], [6.282, 2.465, 13.554], [0.364, 5.99, 8.869], [9.647, 0.951, 11.04], [6.201, 8.984, 13.628], [1.017, 9.799, 9.424], [6.921, 3.101, 12.19], [4.566, 9.791, 5.324], [4.319, 6.324, 5.984], [0.583, 8.735, 14.981], [9.217, 0.284, 15.899], [6.725, 4.172, 22.043], [9.312, 2.418, 23.142], [4.062, 9.421, 23.134], [0.496, 9.993, 16.458], [9.314, 9.418, 23.139], [8.165, 0.672, 23.567], [5.316, 5.919, 21.559], [2.594, 5.921, 21.754], [1.478, 4.172, 22.046], [4.717, 6.442, 19.028], [3.853, 4.745, 19.58], [0.717, 2.304, 19.398], [9.311, 5.917, 23.141], [5.356, 4.174, 23.518], [6.371, 5.868, 17.9], [0.955, 4.221, 19.958], [0.105, 7.674, 23.508], [6.365, 7.666, 19.795], [8.903, 5.22, 18.64], [1.478, 7.672, 22.038], [0.011, 3.423, 15.153], [8.164, 4.172, 23.57], [4.005, 8.422, 19.168], [0.105, 4.167, 23.516], [9.278, 7.625, 19.718], [1.678, 0.574, 19.961], [9.917, 5.484, 16.284], [2.149, 9.295, 19.149], [5.383, 9.742, 16.959], [6.727, 7.666, 22.04], [8.983, 7.15, 16.666], [2.591, 2.424, 21.758], [7.027, 0.38, 20.001], [0.237, 2.554, 17.421], [1.424, 1.169, 15.688], [0.067, 2.414, 21.56], [4.587, 2.869, 19.537], [7.846, 5.917, 21.748], [4.554, 0.82, 19.248], [5.312, 2.43, 21.558], [6.728, 0.671, 22.04], [2.591, 9.422, 21.746], [7.922, 7.177, 18.344], [5.354, 0.673, 23.507], [8.791, 2.339, 15.906], [5.739, 9.637, 19.086], [8.165, 7.664, 23.567], [9.575, 1.155, 19.486], [7.84, 2.423, 21.753], [2.915, 7.675, 23.565], [7.697, 9.208, 18.237], [4.062, 2.423, 23.144], [1.499, 7.568, 19.903], [1.476, 0.671, 22.04], [0.134, 9.522, 18.36], [2.915, 0.67, 23.565], [2.363, 9.414, 17.145], [0.064, 9.422, 21.554], [5.356, 7.672, 23.511], [7.282, 4.007, 18.096], [8.993, 9.832, 19.692], [2.914, 4.175, 23.575], [4.063, 5.922, 23.144], [0.181, 6.034, 19.421], [5.314, 9.417, 21.551], [5.259, 3.314, 17.51], [7.713, 2.144, 17.516], [6.473, 3.872, 19.898], [0.07, 5.917, 21.561], [0.843, 5.765, 17.569], [0.105, 0.666, 23.514], [7.838, 9.419, 21.758], [4.224, 4.772, 15.748], [2.982, 1.726, 11.368], [8.62, 7.794, 14.134], [4.02, 6.546, 17.167], [5.358, 6.091, 12.324], [5.509, 1.082, 13.145], [0.659, 5.382, 12.392], [2.176, 1.178, 13.658], [7.654, 9.801, 14.907], [7.326, 6.811, 12.639], [2.718, 2.569, 18.807], [7.567, 1.973, 14.434], [2.76, 5.12, 12.746], [2.53, 3.578, 15.996], [3.209, 7.526, 11.804], [5.336, 1.318, 16.781], [8.834, 4.956, 12.488], [3.883, 8.427, 15.905]]}, "notes_on_the_results": {"known_limit": "Where our DFT code holds a lanthanide's 4f shell in the core, it uses pslibrary's PAW files with an added f projector. That projector was set by agreement with VASP, so a repeat in VASP isn't wholly independent. "}, "run_times": ["melt and quench of 2 cells with the learned potential PET-MAD, 64 runs (162 atoms): 2,277 to 5,205 s each on 4 vCPUs (AMD EPYC, Intel Xeon).", "r²SCAN relaxation in our DFT code, 122 runs (162 atoms): 187 to 1,549 s each on 16 vCPUs (AMD EPYC, Intel Xeon).", "HSE06 single point in our DFT code, 3 runs (162 atoms): 560 to 1,473 s each on 16 vCPUs (AMD EPYC, Intel Xeon)."]}